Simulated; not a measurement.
{"formula": "SrMg2O3", "space_group": "Immm", "property": "electric field gradients and quadrupole couplings", "method": {"name": "r²SCAN", "program": "dft", "known_error": "In our tests on 74 crystals, 83 quadrupole couplings of various elements lay typically 10% from the measured ones, and within 25% four times in five, though small ones can be far off."}, "notes": ["The gradients are for atoms at rest. Vzz is the tensor's principal value of largest size. A coupling is the size of eQVzz/h, for the isotope's tabulated quadrupole moment Q (Stone, IAEA, INDC(NDS)-0833, 2021). A site's number counts its element's sites in the structure's order.", "The remaining notes are on the crystal's structure and ground state.", "The gap in r²SCAN is typically 20 to 30% too narrow, by our tests."], "values": {"sites": {"Sr": {"Vzz_1e21_V_per_m2": 4.12, "asymmetry": 0.12, "isotope": "87Sr", "quadrupole_coupling_size_MHz": 30.4, "highest_NQR_line_MHz": 5.06}, "Mg": {"Vzz_1e21_V_per_m2": 0.96, "asymmetry": 0.12, "Vzz_axis": "along a", "isotope": "25Mg", "quadrupole_coupling_size_MHz": 4.62, "highest_NQR_line_MHz": 1.38}, "O1": {"Vzz_1e21_V_per_m2": -1.82, "asymmetry": 0.04, "isotope": "17O", "quadrupole_coupling_size_MHz": 1.13, "highest_NQR_line_MHz": 0.339}, "O2": {"Vzz_1e21_V_per_m2": -1.19, "asymmetry": 0.36, "isotope": "17O", "quadrupole_coupling_size_MHz": 0.735, "highest_NQR_line_MHz": 0.215}}}, "structure": {"cell": {"a": 3.354, "b": 4.139, "c": 10.55}, "sites": [["Sr", "2a", 0, 0, 0], ["Mg", "4i", 0, 0, 0.3104], ["O", "2c", 0.5, 0.5, 0], ["O", "4j", 0.5, 0, 0.2014]], "relaxed_in": "r²SCAN", "starting_structure": "a calculated one from the Open Quantum Materials Database"}, "ground_state": {"method": "r²SCAN", "program": "dft", "energy_above_hull_meV_per_atom": 70, "magnetic_order": "none"}, "notes_on_the_results": {"notes": ["The remaining notes are on the crystal's structure and ground state.", "The crystal's relaxation began in space group Pmmn with 12 atoms in the primitive cell, and ended within 0.03 Å of the higher symmetry of space group Immm."]}, "run_times": {"this_property": ["r²SCAN single point with electric field gradients (6 atoms, 540 k-points): 6 s on 4 vCPUs (AMD EPYC)."]}}